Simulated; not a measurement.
{"formula": "Zr4MnBi2", "space_group": "I4/mcm", "property": "Bader charges", "method": {"name": "r²SCAN, with Bader's analysis of the density", "program": "our DFT code", "known_error": "In our tests on over 100 crystals, our DFT code's and VASP's mean charges of an element differed by 0.01 e in the median, and by about 0.3 e at most, in perchlorates, where our DFT code's match a calculation with all the electrons."}, "notes": ["A Bader charge is not an oxidation state: in a salt it's usually smaller, and in an alloy it also counts how the atoms share the space.", "Our own script averages the atoms' charges, and gives any maximum of the density on a bond between two like atoms of a non-metal or metalloid to those atoms.", "Electrons between the atoms, as in an electride, count as an atom's unless the density has a maximum there.", "The values leave out spin–orbit coupling.", "The remaining notes are on the crystal's structure and ground state.", "r²SCAN can give a metal moments that are too large, or that the real one lacks, and can choose the wrong order."], "values": {"mean_charges_e": {"Zr": 1.08, "Mn": -1.63, "Bi": -1.33}, "mean_basin_volumes_Å3": {"Zr": 17.8, "Mn": 19.8, "Bi": 38.2}}, "structure": {"cell": {"a": 11.17, "c": 5.363}, "sites": [["Zr", "16k", 0.0816, 0.1988, 0], ["Mn", "4a", 0, 0, 0.25], ["Bi", "8h", 0.1419, 0.6419, 0]], "relaxed_in": "r²SCAN", "starting_structure": "a calculated one, made by putting other elements into a structure from the Materials Project or the Crystallography Open Database and relaxing it with the learned potential PET-OMat"}, "ground_state": {"method": "r²SCAN", "program": "our DFT code", "energy_above_hull_meV_per_atom": 0, "magnetic_order": "antiferromagnetic"}, "run_times": {"this_property": ["Our DFT code, r²SCAN single point with Bader charges (28 atoms, 160 k-points, spin-polarised): 72 s on 16 vCPUs (AMD EPYC)."]}}